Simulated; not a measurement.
{"formula": "NbW6Mo", "space_group": "P4/mmm", "property": "plasma frequency and Fermi velocity", "method": {"name": "r²SCAN", "program": "The DFT code and BoltzTraP2 26.3.1", "known_error": "In our tests on 28 metals, its plasma frequencies missed the measured ones by 13% in the median and were mostly too high, most of all in the magnets Fe and FeSn, at 1.7 and 2.6 times the measured."}, "notes": ["BoltzTraP2 interpolated the bands from 2520 irreducible k-points. The sums over the Fermi surface are at 300 K, without spin–orbit coupling. The plasma frequency is Drude's, unscreened. All electrons are taken to have one mean free path λ, which isn't calculated. Correlations that make electrons heavier are left out."], "structure": {"cell": {"a": 4.495, "c": 6.371}, "sites": [["Nb", "1a", 0, 0, 0], ["W", "1b", 0, 0, 0.5], ["W", "1c", 0.5, 0.5, 0], ["W", "4i", 0, 0.5, 0.2525], ["Mo", "1d", 0.5, 0.5, 0.5]], "relaxed_in": "r²SCAN", "starting_structure": "a calculated one from the Open Quantum Materials Database"}, "values": {"plasma_frequency_eV": 6.3, "rms_fermi_velocity_1e5_m_per_s": 8.34, "resistivity_times_mean_free_path_1e-16_ohm_m2": 11.6, "lowest_plasma_frequency_eV": 6.26, "highest_plasma_frequency_eV": 6.33, "resistivity_times_mean_free_path_along_best_axis_1e-16_ohm_m2": 11.5, "resistivity_times_mean_free_path_along_worst_axis_1e-16_ohm_m2": 11.6}, "ground_state": {"method": "r²SCAN", "program": "dft", "energy_above_hull_meV_per_atom": 9, "magnetic_order": "none"}, "notes_on_the_results": {"notes": ["The plasma frequency is 6.33 eV in the ab plane and 6.26 along c, with a root mean square of 6.30. On their own k-mesh, these sums have 0.35 states per eV and atom at the Fermi level.", "The resistivity times λ is 11.6 × 10⁻¹⁶ Ω m² in the ab plane and 11.5 along c, with a harmonic mean of 11.6."]}, "run_times": {"this_property": ["r²SCAN single point with band energies, 2 runs (8 atoms, 360 k-points): 16 s (bands at 72 k-points) and 17 s (bands at 168 k-points) on 4 vCPUs (AMD EPYC).", "r²SCAN single point with band energies, 8 runs (8 atoms, 360 k-points): from 9 s (bands at 390 k-points) to 16 s (bands at 1,260 k-points) on 16 vCPUs (AMD EPYC), summing to 94 s.", "BoltzTraP2, band interpolation and Boltzmann transport, 5 runs (8 atoms, 11 bands): from 16 s (168 irreducible k-points) to 78 s (2,520 irreducible k-points) on 4 vCPUs (AMD EPYC), summing to 2.7 min.", "Together these used 38 vCPU-minutes."]}}